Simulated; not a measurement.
{"formula": "Ni3Zn2Al", "space_group": "P4/mmm", "property": "optical response and colour of a metal", "method": {"name": "r²SCAN", "program": "dft", "known_error": "In our tests on 21 metals, its reflectance near 633 nm missed the measured one by 4 percentage points in the median, but by 19 to 28 in copper, TiN and AuAl₂, and in an earlier test by 38 in VN."}, "notes": ["The spectrum is that of independent particles, without local fields or spin–orbit coupling. The free electrons' damping isn't calculated, but taken as 0.1 eV. The transitions between bands are smeared by 0.1 eV, and their lifetimes, which would smooth peaks and dips, are left out.", "A reflectance is a flat surface's at normal incidence, and the colour is that of its mirror reflection in daylight. They and ε are means over polarisations. The film is free-standing and has that mean ε, and the sunlight is AM1.5G. The sphere is far smaller than the wavelength, and a value for a range is a mean over photon energy. The dip is the lowest clear local minimum from 390 to 750 nm, and its place is only rough.", "The lowest plasmon is taken as the first energy at which ε₁ rises through zero with an ε₂ under 2, or under 5 if that zero is sharp. The strongest peak of energy loss can lie far higher. Over 8 eV ε₁ often grazes zero, so the plasmon can be many eV wide, and another zero could have counted. Its energy hasn't been tested against measurement."], "values": {"unscreened_plasma_energy_of_free_electrons_eV": 6.01, "least_unscreened_plasma_energy_over_polarisations_eV": 5.2, "polarisation_of_plasmon_and_onset": "along c", "lowest_plasmon_eV": 15.91, "interband_onset_eV": null, "reflectance_percent": {"450 nm": 40, "550 nm": 53, "633 nm": 61, "650 nm": 61}, "permittivity_at_633_nm": {"ε1": -7.0, "ε2": 12}, "dip_in_reflectance": {"wavelength_nm": 400, "reflectance_percent": 31}, "interband_ε2": {"0.5 eV": 47, "0.75 eV": 19, "1 eV": 15, "1.25 eV": 14, "1.5 eV": 14, "2 eV": 11, "3 eV": 6.7, "5 eV": 8.1}, "plasmonic_quality_−ε1/ε2_at_633_nm": 0.56, "colour_CIELAB": {"L*": 78, "a*": 1, "b*": 15, "C*": 15}, "sunlight_absorbed_by_an_opaque_piece_percent": 37, "daylight_through_a_10_nm_film_percent": 39, "width_of_hyperbolic_range_eV": 0.0, "absorption_of_a_small_sphere_in_water_um2_per_um3": {"400 to 700 nm": 26, "700 to 1350 nm": 6.1}, "mean_interband_ε2_from_800_to_2500_nm": 18}, "structure": {"cell": {"a": 2.755, "c": 9.196}, "sites": [["Ni", "1a", 0, 0, 0], ["Ni", "2g", 0, 0, 0.3383], ["Zn", "2h", 0.5, 0.5, 0.1671], ["Al", "1d", 0.5, 0.5, 0.5]], "relaxed_in": "r²SCAN", "starting_structure": "a calculated one from the Alexandria database"}, "ground_state": {"method": "r²SCAN", "program": "dft", "energy_above_hull_meV_per_atom": 3, "magnetic_order": "none"}, "notes_on_the_results": {"notes": ["The free electrons' plasma energy is 6.01 eV (5.2 across c and 7.4 along c). The plasmon is given for light polarised along c, where the crystal conducts best. That polarisation's ε₁ first rises through zero at 2.95 eV, but with an ε₂ of 6.9 that is too damped to count as a plasmon. The lowest zero that is sharp, or has little loss, is the plasmon at 15.91 eV.", "Up to 8 eV, the mean ε₂ of the transitions between bands has a local peak of 14 at 4.0 eV. For light polarised along c, the ε₂ of the transitions between bands is already over 1 at 0.3 eV, the lowest energy that is looked at, so no onset is given. A clear window, in which it stays under 1 just above the plasmon, is looked for only where the plasmon lies under 5 eV.", "At 633 nm, depending on the polarisation, it reflects 57% across c and 67% along c, a contrast of 10 points.", "Between 0.5 and 5 eV, a small sphere of it in water absorbs with its most prominent peak at 2.80 eV, where its cross-section for each volume is 35 μm² per μm³ and ε is −1.7 + 6.9i for the polarisation that absorbs most. By 5 eV that cross-section has risen further, to 63. The sphere's plasmon needs ε₁ near −3.5 and a small ε₂.", "From 4.01 eV to 4.67 eV, ε₁ is negative for one polarisation and positive for another, and that is the widest of several such stretches. But to count as hyperbolic it has to be larger in size than ε₂ in both, and no such range is 0.05 eV wide. Within that stretch it comes nearest at 4.48 eV, where ε is 4.4 + 11i across c and −3.4 + 8.1i along c."]}, "run_times": {"this_property": ["r²SCAN single point with independent-particle optics (6 atoms, 864 k-points, 39 empty bands, k·p interpolation between the k-points): 9.2 min on 4 vCPUs (AMD EPYC)."]}}